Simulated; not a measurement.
{"material": "amorphous Si₃N₄", "defect": "interstitial Li", "method": "These results are calculated by density functional theory, in the hybrid HSE06 unless a key names another functional. The film is modelled by 6 periodic cells, with no surface, which were chosen from 32 for a low energy, a wide gap and few dangling bonds. First learned NEP potentials quenched them from the melt at about 20 K/ps and a chosen density, with springs against gas molecules, and the learned PET-MAD-S 1.6 annealed those. r²SCAN then aged each by keeping whichever of over 100 local disturbances lowered it, and r²SCAN+rVV10 relaxed it to zero stress. Plain r²SCAN then relaxed its atoms once more. Each site is a random hollow of a cell. The film only relaxes about the defect, and isn't melted or annealed with it, so an impurity that was there during growth may be bonded otherwise. The search can move the defect by a bond or more, and to another place at each charge. Our plane-wave PAW DFT code relaxed each charge at fixed volume and spin, first in r²SCAN (500 eV) from distorted starts and from the neighbouring charges' structures, and then in HSE06 (450 eV) from the best of those, at Γ. Spin–orbit coupling and zero-point motion are left out. Charged cells have Kumagai and Oba's correction, and vertical levels that of Gake et al., both in our own code, with the film's dielectric constants from perturbation theory in r²SCAN, at Γ in one to three of its cells.", "known_error": "In our tests, mostly on vacancies, H and main-group guests in oxides and nitrides, a site's thermodynamic level in HSE06 moved by 0.05 eV in VASP at the same structures (root mean square), by 0.2 in a cell four times as large, and by 0.2 with 60% more starts, which moved a mean of six sites by 0.1. Most hardly moved, and a few by 1 eV or more. Those starts moved HSE06's vertical levels by 0.4 eV, and formation energies in both HSE06 and r²SCAN by 0.2, apart from two sites in Si₃N₄. Where we compared them, HSE06's gaps of such cells lay from about 1.5 eV under measured ones (SiO₂ and AlN) to about 1 over (Nb₂O₅), so whether a level near an edge is in a real film's gap isn't settled.", "check_against_measurements": "We found no measured level of an identified defect in an amorphous nitride. In HSE06, eleven vertical levels in amorphous oxides were 0.9 eV from measured absorption, photoemission and detrapping energies (root mean square), which misses our bar of 0.6, though an absorption also has the attraction that these leave out. The error in a change was 1.2 eV, against 2.1 for predicting none. HSE06's thermodynamic levels in two silicate glasses failed against redox potentials in melts: under 80% of pairs were in order, and changes were worse than predicting none. A melt compensates each charge and these cells don't, and the errors follow the defect's charge, by about 1 eV for each unit.", "definitions": "A level is the Fermi level at which two relaxed charges are equal in energy, whatever barrier lies between them. A vertical level keeps the atoms of its first charge, and has no attraction between electron and hole. Each method's edges are its own highest filled and lowest empty levels of the same cell with nothing added. They can be tail states, and they and the film's own traps can lie on the miscoordinated atoms that a fast quench leaves. U is the level at which a charge gains an electron less that at which it loses one. It is given only at sites where every carrier is on or beside the defect, and the spin on the Li changes in both steps with no bond between anions made or broken, so its mean needn't be the difference of the mean levels. A carrier counts as spread if under about half of it lies in a sphere of 15 atoms' volume. So small a cell can't hold a shallow, hydrogen-like state. A state with no unpaired electron is spin-restricted. Each method has its own state of each charge, which is the lowest that it found, except that one with a spread carrier has to be 0.7 eV lower to count, and one with a carrier trapped elsewhere 0.5 eV. Charges that weren't tried can be lower, as the film itself can trap further carriers. A bond is any contact within 0.45 Å of the covalent radii's sum that no third atom bridges at over 80°. Formation energies have the Fermi level at the method's own valence edge, and exchange atoms with bcc Li. They leave out what the glass itself gained, where undoing the defect shows a gain. If the Li held all the change, its formal valence would be the charge. An atom's spin or share is that in its Voronoi cell.", "charges_tried": ["+1", "0"], "site": "3 of 6", "place_angstrom": [6.3, 4.29, 9.47], "the_host_cells_atoms_by_number_of_bonds_in_r2scan": {"N": {"2": 2, "3": 58, "4": 4}, "Si": {"4": 46, "5": 2}}, "structure_before_relaxing_made_from_the_r2scan_host": {"lattice_angstrom": [[10.363, -0.041, -0.136], [-0.044, 10.863, -0.003], [-0.137, -0.004, 10.615]], "positions_angstrom": {"N1": [3.04, 2.51, 8.43], "N2": [-0.09, 9.05, 1.24], "N3": [1.96, 9.87, 6.26], "N4": [-0.07, 11.38, 4.75], "N5": [0.28, 3.41, 8.57], "N6": [6.81, 1.57, 6.49], "N7": [0.49, 6.35, 8.91], "N8": [5.92, 7.85, 3.99], "N9": [4.31, 0.57, 6.84], "N10": [3.05, 3.86, 4.14], "N11": [4.93, 1.54, 4.39], "N12": [10.06, 4.34, 0.41], "N13": [9.51, 6.53, 1.94], "N14": [2.11, 1.58, 4.83], "N15": [7.26, 5.48, 0.38], "N16": [8.99, 7.84, 4.51], "N17": [4.69, 0.67, 9.92], "N18": [4.78, 9.0, 10.05], "N19": [0.64, 0.8, 7.42], "N20": [9.69, 5.72, 6.24], "N21": [2.15, 7.24, 5.91], "N22": [6.83, 2.34, 9.8], "N23": [4.6, 6.34, 0.4], "N24": [0.63, 3.12, 2.92], "N25": [9.13, 1.8, 0.97], "N26": [2.05, 4.66, 6.71], "N27": [8.69, 7.51, 9.84], "N28": [7.23, 5.23, 6.66], "N29": [8.1, 3.93, 2.38], "N30": [4.66, 8.51, 6.81], "N31": [4.69, 3.41, 6.43], "N32": [3.4, 6.92, 8.5], "N33": [0.88, 5.75, 4.14], "N34": [4.54, 5.79, 5.53], "N35": [4.69, 3.61, 0.44], "N36": [1.81, 2.39, 0.62], "N37": [10.05, 8.76, 7.19], "N38": [7.55, 8.2, 1.79], "N39": [2.55, 10.18, 0.77], "N40": [6.65, 3.65, 4.76], "N41": [8.69, -0.62, 2.88], "N42": [6.31, 1.79, 1.8], "N43": [3.6, 1.41, 2.37], "N44": [8.1, 1.71, 3.92], "N45": [7.56, 7.81, 6.54], "N46": [8.73, 0.95, 8.56], "N47": [0.87, 8.62, 3.64], "N48": [9.04, 2.95, 6.47], "N49": [3.75, 7.38, 2.89], "N50": [0.96, 0.48, 2.42], "N51": [7.62, 5.99, 4.08], "N52": [3.59, 9.48, 4.52], "N53": [2.67, 10.45, 8.66], "N54": [5.63, 10.14, 2.57], "N55": [8.56, 5.0, 8.76], "N56": [6.17, 7.05, 8.76], "N57": [2.23, 7.42, 0.35], "N58": [7.39, 10.55, 0.2], "N59": [5.56, 5.2, 2.7], "N60": [2.22, 4.71, 9.71], "N61": [8.18, 10.38, 5.86], "N62": [0.71, 9.08, 9.41], "N63": [2.53, 4.99, 1.76], "N64": [6.62, 9.94, 8.14], "Si65": [9.86, 1.98, 7.73], "Si66": [3.51, 10.14, 10.1], "Si67": [7.54, 6.21, 9.46], "Si68": [3.42, 2.16, 3.93], "Si69": [7.61, 0.29, 7.33], "Si70": [-0.07, 7.1, 3.56], "Si71": [3.61, 1.02, 8.36], "Si72": [1.25, 0.56, 5.87], "Si73": [4.93, 6.43, 3.76], "Si74": [6.28, 8.32, 7.52], "Si75": [5.98, 10.22, 9.72], "Si76": [1.0, 5.84, 5.91], "Si77": [5.22, 0.94, 2.8], "Si78": [3.81, 9.92, 6.21], "Si79": [7.52, 7.58, 3.44], "Si80": [2.05, 8.69, 4.9], "Si81": [8.7, 0.21, 4.36], "Si82": [7.75, 2.52, 5.39], "Si83": [1.98, 3.71, 8.28], "Si84": [2.07, 6.41, 9.5], "Si85": [8.74, 4.54, 7.14], "Si86": [10.15, 4.77, 9.37], "Si87": [2.92, 3.82, 0.46], "Si88": [9.01, 7.86, 0.9], "Si89": [2.27, 0.89, 1.43], "Si90": [0.0, 9.91, 2.71], "Si91": [6.99, 4.6, 3.44], "Si92": [5.61, 5.08, 0.93], "Si93": [0.8, 1.6, 3.7], "Si94": [5.21, 1.77, 6.05], "Si95": [1.71, 4.5, 3.22], "Si96": [7.26, 9.9, 1.81], "Si97": [1.07, 9.98, 7.97], "Si98": [3.63, 7.11, 6.8], "Si99": [0.2, 2.86, 1.2], "Si100": [5.88, 4.57, 6.0], "Si101": [3.42, 4.32, 5.73], "Si102": [7.94, 2.22, 2.23], "Si103": [5.66, 2.2, 0.15], "Si104": [3.22, 6.58, 1.46], "Si105": [8.75, 5.05, 1.27], "Si106": [8.83, 8.81, 6.04], "Si107": [4.71, 7.31, 9.63], "Si108": [1.38, 8.93, 0.37], "Si109": [10.0, 7.84, 8.69], "Si110": [8.15, 6.4, 5.68], "Si111": [8.03, 1.26, 10.16], "Si112": [4.7, 8.87, 3.36], "Li113": [6.3, 4.29, 9.47]}}, "gap_in_hse06_ev": 4.19, "gap_in_r2scan_ev": 3.3, "levels": [{"charges": "+1/0", "above_valence_edge_in_hse06_ev": 2.69, "below_conduction_edge_in_hse06_ev": 1.49, "above_valence_edge_in_r2scan_ev": 2.01, "notes_on_hse06": ["Here a carrier lies mainly on the film's atoms beyond the defect's first neighbours at charge 0, in a trap that the film has anyway or that the defect made."]}], "states_in_hse06": [{"charge": "+1", "unpaired_electrons": 0, "lowest_of_the_charges_tried_at_fermi_levels": "below 2.69 eV", "formation_energy_in_r2scan_ev": -3.05, "correction_included_in_hse06_ev": 0.29, "bonds_of_the_added_Li": "N at 1.82, N at 2.14 Å", "unpaired_electrons_tried_in_either_method": [0], "starts": {"HSE06": 1, "r²SCAN": 8}, "largest_force_ev_per_angstrom": 0.037, "relaxed_positions_of_atoms_that_moved_over_0.15_angstrom": {"Li113": [6.92, 3.58, 8.57]}}, {"charge": "0", "unpaired_electrons": 1, "carriers": "some trapped elsewhere in the film", "lowest_of_the_charges_tried_at_fermi_levels": "above 2.69 eV", "formation_energy_in_r2scan_ev": -1.04, "bonds_of_the_added_Li": "N at 1.84, N at 2.23 Å", "atoms_with_most_spin": [{"atom": "Si98", "spin": 0.54, "from_the_added_atom_angstrom": 5.1, "bonds": "N at 1.73, N at 1.78, N at 1.79 Å"}, {"atom": "N34", "spin": 0.12, "from_the_added_atom_angstrom": 4.4, "bonds": "Si at 1.72, Si at 1.73, Si at 1.79 Å"}], "unpaired_electrons_tried_in_either_method": [1], "starts": {"HSE06": 2, "r²SCAN": 14}, "largest_force_ev_per_angstrom": 0.031, "relaxed_positions_of_atoms_that_moved_over_0.15_angstrom": {"N32": [3.23, 7.21, 8.71], "N34": [4.71, 5.64, 5.2], "N57": [2.11, 7.39, 0.5], "Si98": [3.55, 7.11, 7.02], "Si100": [5.92, 4.57, 5.83], "Li113": [6.83, 3.52, 8.45]}}]}